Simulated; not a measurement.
{"formula": "Ag3Ga2Al6", "space_group": "R-3m", "property": "relaxed structure and formation energy", "method": {"name": "r²SCAN", "program": "dft", "known_error": "On alloys and other crystals with few anions or none in our tests, it missed measured formation enthalpies by 0.05 eV per atom and volumes by 1.5% on average. Its competing phases and elements may have used any of our builds. Put on one zero, their energies agreed within 0.13 meV per atom in nine of ten, but about one magnetic run in fifty ended in another state."}, "notes": ["A learned potential took the relaxation's first steps, and DFT finished it. No distortion of lower symmetry was looked for, except any that an order of spins or orbitals brings, so the crystal may be unstable against one.", "The hull is built from a list of measured and predicted phases of these elements, in the same method. Most of those were relaxed by a learned potential and then loosely by DFT, which in a few left the potential's cell as it was.", "In our tests the cohesive energies of 22 transition metals missed by 0.4 eV per atom on average, and a compound carries its elements' errors in proportion.", "The states at the Fermi level are averaged over about 0.1 eV.", "A label such as Ag1 counts that element's sites, in the structure's order.", "The formation energy is relative to fcc Ag, α-Ga and fcc Al.", "Our list of phases has no other structure of this formula, so none was compared."], "structure": {"cell": {"a": 2.922, "c": 73.347}, "sites": [["Ag", "3a", 0, 0, 0], ["Ag", "6c", 0, 0, 0.2727], ["Ga", "6c", 0, 0, 0.4543], ["Al", "6c", 0, 0, 0.0907], ["Al", "6c", 0, 0, 0.1819], ["Al", "6c", 0, 0, 0.3636]], "relaxed_in": "r²SCAN", "before_relaxation": {"source": "a calculated one from the Alexandria database", "space_group": "R-3m", "cell": {"a": 2.993, "c": 72.684}, "sites": [["Ag", "3a", 0, 0, 0], ["Ag", "6c", 0, 0, 0.2726], ["Ga", "6c", 0, 0, 0.4544], ["Al", "6c", 0, 0, 0.0907], ["Al", "6c", 0, 0, 0.1821], ["Al", "6c", 0, 0, 0.3637]]}}, "values": {"formation_energy_eV_per_atom": 0.025, "energy_above_hull_meV_per_atom": 48, "cohesive_energy_eV_per_atom": 3.23, "band_gap_eV": 0.0, "states_at_fermi_level_per_eV_per_atom": 0.35, "unenhanced_sommerfeld_coefficient_mJ_per_K2_per_mol_of_atoms": 0.82, "density_g_per_cm3": 5.74, "volume_Å3_per_atom": 16.43, "magnetic_order": "none", "dimensions_of_bonding": 3, "is_polar": false, "nearest_neighbours_Å": {"Ag–Al": 2.78, "Ga–Al": 2.79, "Al–Al": 2.8}, "neighbours": {"Ag1": "6 Al at 2.79 Å and 6 Ag at 2.92 Å [cuboctahedron]", "Ag2": "6 Al (3 at 2.78 and 3 at 2.79 Å) and 6 Ag at 2.92 Å [cuboctahedron]", "Ga": "6 Al (3 at 2.79 and 3 at 2.80 Å) and 6 Ga at 2.92 Å [cuboctahedron]", "Al1": "3 Ag at 2.78 Å, 3 Ga at 2.79 Å and 6 Al at 2.92 Å [cuboctahedron]", "Al2": "9 Al (3 at 2.80 and 6 at 2.92 Å) and 3 Ga at 2.80 Å [cuboctahedron]", "Al3": "6 Ag at 2.79 Å and 6 Al at 2.92 Å [cuboctahedron]"}, "lowest_mixture_of_other_formulas": [{"formula": "AgAl", "space_group": "Pmmn", "share_of_atoms": 0.545, "formation_energy_eV_per_atom": -0.043, "structure_is_from": "Alexandria"}, {"formula": "Al", "share_of_atoms": 0.273}, {"formula": "Ga", "share_of_atoms": 0.182}], "energy_above_that_mixture_meV_per_atom": 48}, "notes_on_the_results": {"notes": ["No moments survive from a start with parallel spins."]}, "run_times": {"relaxation_and_ground_state": ["The learned potential PET-MAD, first guess at the structure, which DFT may not use (11 atoms): 12 s on 4 vCPUs (AMD EPYC).", "r²SCAN single point, 4 runs (11 atoms): from 7 s (196 k-points, light settings) to 20 s (625 k-points) on 4 vCPUs (AMD EPYC), summing to 48 s.", "r²SCAN relaxation, 2 runs (11 atoms, 5 steps): 9 s (256 k-points) and 14 s (625 k-points) on 16 vCPUs (AMD EPYC).", "r²SCAN single point with band energies (11 atoms, 361 k-points, bands at 136 k-points): 8 s on 16 vCPUs (AMD EPYC).", "Together these used 12 vCPU-minutes."]}}